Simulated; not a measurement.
{"formula": "C14H14Cl2N4Pb", "space_group": "P2/c", "property": "one free layer's structure and bands, and the energy to peel it off the crystal", "method": {"name": "r²SCAN+rVV10, with HSE06 for the gap that is marked so", "program": "dft", "known_error": "In our tests its exfoliation energies lay within the wide scatter of measurements for three crystals and 35% under the one measurement for a fourth, the gaps of 11 monolayers were on average a fifth narrower than tunnelling spectra give on a substrate (which itself narrows them), and the ionisation energies of three dichalcogenides were within 0.15 eV of the usual values on a substrate, so that with the narrow gaps their affinities came out 0.4 to 0.6 eV too large, while wide-gap BN's ionisation energy was 1.5 eV too small. Those tests were all without HSE06."}, "notes": ["Energies are for each Å² that the layer has in the crystal.", "Here k is in the reciprocal vectors of the layer's cell.", "The layer's other figures leave out spin–orbit coupling.", "The shortest contact between the crystal's layers is H–Cl.", "The layer was relaxed with about 14 Å of vacuum between its images, keeping its symmetry, and wasn't tested for distortions or unstable vibrations. Its cell is converged to about 0.3% by its stress, with any steps made between relaxations in fixed cells.", "The space group and the ground state are the bulk crystal's, as are the sizes of the errors in the later notes, though their warnings about the method hold for the layer too.", "The remaining notes are on the crystal's structure and ground state.", "Without spin–orbit coupling, the gap in r²SCAN+rVV10 of a halide of Tl or Pb is typically about 10% too narrow."], "caution": "Some of these results are doubtful; see the notes after them.", "structure": {"free_layer": {"layer_group_in_its_standard_setting": "p2/b11", "cell": {"a": 4.022, "b": 30.744, "gamma": 90.0}, "columns": ["element", "x", "y", "height_Å"], "atoms": [["Pb", 0.2336, 0.25, 0.0], ["Pb", 0.7663, 0.75, 0.0], ["C", 0.1784, 0.9854, -2.116], ["C", 0.8216, 0.4854, -2.116], ["C", 0.0419, 0.3962, -1.571], ["C", 0.9581, 0.8962, -1.571], ["C", 0.1557, 0.3546, -1.303], ["C", 0.8443, 0.8546, -1.303], ["C", 0.0362, 0.6423, -0.857], ["C", 0.9638, 0.1423, -0.857], ["C", 0.2559, 0.9635, -0.819], ["C", 0.7441, 0.4635, -0.819], ["C", 0.1583, 0.6006, -0.677], ["C", 0.8417, 0.1006, -0.677], ["C", 0.122, 0.9196, -0.569], ["C", 0.878, 0.4196, -0.569], ["C", 0.122, 0.5804, 0.569], ["C", 0.878, 0.0804, 0.569], ["C", 0.1583, 0.8994, 0.677], ["C", 0.8417, 0.3994, 0.677], ["C", 0.2559, 0.5365, 0.819], ["C", 0.7441, 0.0365, 0.819], ["C", 0.0362, 0.8577, 0.857], ["C", 0.9638, 0.3577, 0.857], ["C", 0.1557, 0.1454, 1.303], ["C", 0.8443, 0.6454, 1.303], ["C", 0.0419, 0.1038, 1.571], ["C", 0.9581, 0.6038, 1.571], ["C", 0.1784, 0.5146, 2.116], ["C", 0.8216, 0.0146, 2.116], ["N", 0.4375, 0.5203, -0.129], ["N", 0.5625, 0.0203, -0.129], ["N", 0.1177, 0.3356, -0.114], ["N", 0.8823, 0.8356, -0.114], ["N", 0.1177, 0.1644, 0.114], ["N", 0.8823, 0.6644, 0.114], ["N", 0.4375, 0.9797, 0.129], ["N", 0.5625, 0.4797, 0.129], ["H", 0.2842, 0.9671, -2.951], ["H", 0.7158, 0.4671, -2.951], ["H", 0.0786, 0.4098, -2.559], ["H", 0.9214, 0.9098, -2.559], ["H", 0.0902, 0.4866, -2.269], ["H", 0.9098, 0.9866, -2.269], ["H", 0.2767, 0.0183, -2.123], ["H", 0.7233, 0.5183, -2.123], ["H", 0.2797, 0.3353, -2.065], ["H", 0.7203, 0.8353, -2.065], ["H", 0.0657, 0.6593, -1.8], ["H", 0.9343, 0.1593, -1.8], ["H", 0.2841, 0.5838, -1.481], ["H", 0.7159, 0.0838, -1.481], ["H", 0.2841, 0.9162, 1.481], ["H", 0.7159, 0.4162, 1.481], ["H", 0.0657, 0.8407, 1.8], ["H", 0.9343, 0.3407, 1.8], ["H", 0.2797, 0.1647, 2.065], ["H", 0.7203, 0.6647, 2.065], ["H", 0.2767, 0.4817, 2.123], ["H", 0.7233, 0.9817, 2.123], ["H", 0.0902, 0.0134, 2.269], ["H", 0.9098, 0.5134, 2.269], ["H", 0.0786, 0.0902, 2.559], ["H", 0.9214, 0.5902, 2.559], ["H", 0.2842, 0.5329, 2.951], ["H", 0.7158, 0.0329, 2.951], ["Cl", 0.255, 0.7515, -2.041], ["Cl", 0.745, 0.2515, -2.041], ["Cl", 0.255, 0.7485, 2.041], ["Cl", 0.745, 0.2485, 2.041]], "relaxed_in": "r²SCAN+rVV10"}, "bulk_crystal": {"cell": {"a": 12.891, "b": 4.008, "c": 15.9, "beta": 97.18}, "sites": [["Pb", "2e", 0, 0.0159, 0.25], ["C", "4g", 0.1484, 0.0441, 0.0837], ["C", "4g", 0.22, 0.0201, 0.5276], ["C", "4g", 0.2522, 0.2118, 0.6928], ["C", "4g", 0.312, 0.191, 0.5559], ["C", "4g", 0.3281, 0.2849, 0.6415], ["C", "4g", 0.3666, 0.1568, 0.4072], ["C", "4g", 0.3875, 0.276, 0.4968], ["N", "4g", 0.1634, 0.0511, 0.6648], ["N", "4g", 0.4658, 0.4592, 0.5281], ["H", "4g", 0.0762, 0.1764, 0.0628], ["H", "4g", 0.2017, 0.0612, 0.9627], ["H", "4g", 0.2607, 0.2877, 0.7589], ["H", "4g", 0.293, 0.2636, 0.3771], ["H", "4g", 0.3566, 0.1138, 0.9058], ["H", "4g", 0.3982, 0.4185, 0.6662], ["H", "4g", 0.4304, 0.2248, 0.372], ["Cl", "4g", 0.0955, 0.4734, 0.8635]], "relaxed_in": "r²SCAN+rVV10", "starting_structure": "a measured one from the Crystallography Open Database"}}, "values": {"exfoliation_energy_meV_per_Å2": 14.7, "exfoliation_energy_meV_per_atom": 27, "layer_band_gap_eV": 1.17, "layer_gap_is_direct": false, "layer_least_direct_gap_eV": 1.3, "layer_valence_top_at": "a point near k = (0.23, 0.5)", "layer_conduction_bottom_at": "Γ", "layer_band_gap_hse06_eV": 1.92, "layer_band_gap_with_spin_orbit_eV": 1.15, "layer_ionisation_energy_eV": 5.16, "layer_electron_affinity_eV": 3.99, "layer_magnetic_order": "none", "layer_thickness_between_outermost_nuclei_Å": 5.9, "layer_strain_when_freed_percent": {"least": -3.7, "greatest": 0.4}, "layer_spacing_in_the_crystal_Å": 6.37, "shortest_contact_between_layers_Å": 2.56}, "ground_state": {"method": "r²SCAN+rVV10", "program": "dft", "energy_above_hull_meV_per_atom": 223, "magnetic_order": "none"}, "notes_on_the_results": {"notes": ["The layer changes its shape when it's freed, with atoms moving by up to 0.9 Å.", "Where the edges lie is less sure than the gap, since other valleys may come close.", "In HSE06, by the DFT code, at the same positions and without spin–orbit coupling, the layer's gap is 1.92 eV, indirect by 0.13 eV. The crystal's gap in HSE06 is 2.85 eV.", "In the DFT code's r²SCAN+rVV10, the layer's gap is 1.15 eV with spin–orbit coupling and 1.17 eV without."]}, "run_times": {"this_property": ["r²SCAN+rVV10 single point, 16 runs (70 atoms): from 14 s (30 k-points) to 21 s (6 k-points, cell with vacuum) on 16 vCPUs (AMD EPYC), summing to 4.7 min.", "r²SCAN+rVV10 relaxation in a fixed cell, 11 runs (70 atoms): from 40 s (30 k-points, 12 steps) to 1.7 min (30 k-points, 19 steps) on 16 vCPUs (AMD EPYC), summing to 11 min.", "r²SCAN+rVV10 single point with band energies, 4 runs (70 atoms, 6 k-points): from 52 s (bands at 28 k-points, cell with vacuum) to 68 s (bands at 53 k-points, cell with vacuum) on 16 vCPUs (AMD EPYC), summing to 3.9 min.", "HSE06 single point with band energies, 2 runs (70 atoms): 29 s (15 k-points, bands at 1 k-point) and 1.9 min (4 k-points, bands at 3 k-points, cell with vacuum) on 32 vCPUs (AMD EPYC).", "r²SCAN+rVV10+SOC single point with band energies (70 atoms, 5 k-points, bands at 16 k-points, cell with vacuum): 71 s on 16 vCPUs (AMD EPYC).", "Together these used 6.9 vCPU-hours."]}}